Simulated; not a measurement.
{"material": "amorphous SiO₂/largely crystalline HfO₂ with an oxide layer of 50% La and 50% Sc", "family": "dipole layers between amorphous silica and largely crystalline hafnia", "design": {"dopant": "La", "codopant": "Sc", "share": 50}, "added_cations_1e14_per_cm2": {"La": 3.63, "Sc": 3.63}, "method": "Learned potentials made this structure. NEP89 quenched the two films, and PET-MAD relaxed them, and then, with every mass set to 25 u, melted the middle of the stack at 5000 K, held it at 3200 K for 4.5 ps, cooled it to 1400 K in 9 ps and then to 100 K, and relaxed it. r²SCAN at 500 eV (PAW, Γ point, dipole correction) then relaxed it for up to 12 steps, towards 0.12 eV/Å. Atoms tagged 0 stayed where the potentials put them, and those tagged 2 moved as one body. The undoped stacks' and crystalline oxides' values were calculated beforehand in the DFT code, with the same PAW files. A threshold shift is the vacuum step of a blank, which is the same stack with a layer of HfO₂, less this stack's.", "check_against_measurements": "This method missed its check: for six elements, differences between mean shifts were 0.32 V off, where 0.25 was allowed and predicting no change gives 0.44. That supports a large change's direction, and not its size. The other quantities are unchecked. Measured with Sc alone, in other stacks: −0.05 V for a whole film of its oxide, with fixed charge taken out (Adachi et al., ECS Transactions 11(4), 157, 2007).", "limits": "There is no silicon channel, gate metal or fixed charge, and the layer was put at the interface by hand. The potentials have no explicit long-range electrostatics. PET-MAD's energies favour large dipoles more than r²SCAN's do, so it probably exaggerates differences between layers. The slab's free faces can set its gap. The melt's height is fixed by an assumed volume for each oxide, which the added thickness mostly repeats.", "note": "This is one small glass. Its step scatters from glass to glass by 0.6 to 1.2 V, depending on the layer, so only the mean of many is a prediction. A state's shares are as the DFT code divides it among the atoms, and another division would give other shares.", "zero_of_the_shifts": "The blank only adds HfO₂ to HfO₂, which should shift nothing, yet its vacuum step lies 0.26 ± 0.05 V from that of the stack with no layer, for an unknown cause. So the zero of these shifts is unsure by about that much, and those from the blank were mostly more negative than the measured ones.", "threshold_shift_of_all_cells_V": {"mean": -0.437, "standard_error": 0.065, "cells": 128, "mean_from_the_stack_with_no_layer": -0.172}, "r2SCAN": {"vacuum_step_hafnia_less_silica_eV": -1.889, "slab_gap_eV": 3.953, "highest_filled_state_shares": {"Si": 0.03, "O": 0.95, "Hf": 0.0, "Sc": 0.0, "La": 0.01}, "lowest_empty_state_shares": {"Si": 0.0, "O": 0.42, "Hf": 0.44, "Sc": 0.14, "La": 0.01}, "threshold_shift_V": 0.641, "largest_force_left_eV_per_angstrom": 0.097, "dopants": {"La": {"effective_coordination_number": 5.25, "oxygen_bond_angstrom": 2.459, "share_of_its_oxygens_on_Si": 0.55, "share_of_its_oxygens_on_Hf": 0.45}, "Sc": {"effective_coordination_number": 5.06, "oxygen_bond_angstrom": 2.091, "share_of_its_oxygens_on_Si": 0.47, "share_of_its_oxygens_on_Hf": 0.63}}, "Si_O_Si_bridges": 41, "oxygens_on_one_Si": 14, "O_O_bonds": 0}, "structure_from_the_learned_potentials": {"cell_angstrom": [10.5, 10.5, 29.0], "elements": "Si O O O O O O Si O Si O O Si O Si Si O O O O O O O Si O Si Si Si O Si O O Si O Si O O O Si Si O O O O O O Si Si O O O O O O Si Si O O O O O Si Si O O O O Si O Si O Si Hf O O Hf O O Hf Hf Hf O O Hf O O Hf O O O O O O Hf Hf O O Hf O O O O O O O O Hf O O Hf O O Hf Hf O O Hf O O O O O O Hf O Hf O O O Hf O O O Hf Hf Hf Hf O O O O O Hf Hf O O O Sc La O O O O Sc O O O Sc O La La O Sc La", "tags": "11101010101011101001100101010110001111101001011000011100110100110100000121111222111222112121221211121112111222122122121122212111121221212121222211111111111111111111", "positions_angstrom": [[8.946, 0.792, 15.132], [0.291, 8.718, 11.759], [1.106, 9.494, 18.506], [4.388, 4.452, 6.105], [2.076, 6.737, 11.389], [7.135, 4.186, 6.038], [1.471, 2.998, 11.676], [8.097, 5.47, 6.414], [3.599, 4.498, 11.141], [2.338, 1.19, 5.85], [6.455, 1.094, 9.854], [5.652, 2.505, 7.483], [5.724, 7.568, 9.669], [7.071, 6.7, 9.775], [8.196, 3.413, 11.662], [0.326, 8.301, 8.475], [8.346, 10.027, 11.028], [5.387, 7.601, 8.083], [7.51, 8.94, 7.016], [6.024, 0.048, 12.328], [3.925, 6.211, 13.141], [2.685, 3.723, 7.818], [7.8, 0.941, 7.607], [0.386, 2.163, 10.696], [9.202, 10.196, 5.461], [9.252, 4.722, 14.397], [0.176, 9.542, 5.792], [8.127, 7.2, 13.362], [9.549, 5.746, 5.713], [3.085, 2.966, 11.289], [6.833, 6.244, 13.29], [5.148, 8.707, 5.821], [6.307, 1.23, 8.254], [0.181, 9.492, 7.406], [1.758, 8.332, 11.092], [4.425, 0.505, 14.688], [9.551, 8.274, 9.478], [4.561, 6.918, 10.605], [7.347, 5.244, 9.151], [5.132, 10.328, 6.077], [6.898, 2.695, 12.213], [1.743, 5.409, 5.877], [5.978, 4.854, 8.319], [9.362, 2.486, 11.041], [0.517, 6.892, 7.684], [3.269, 2.187, 9.837], [3.553, 6.057, 11.548], [0.481, 6.482, 6.11], [0.49, 7.967, 5.325], [2.345, 2.781, 5.392], [3.814, 0.568, 5.532], [6.008, 9.028, 10.272], [1.616, 8.514, 9.474], [0.748, 0.654, 11.043], [2.765, 4.144, 6.247], [6.256, 7.944, 6.752], [7.77, 4.346, 10.4], [2.836, 9.205, 11.924], [8.501, 5.274, 7.989], [3.781, 2.125, 12.459], [6.557, 0.323, 5.415], [7.849, 10.387, 6.345], [6.744, 10.344, 10.893], [8.554, 7.559, 11.859], [1.267, 0.123, 5.22], [0.776, 2.582, 9.187], [5.297, 0.058, 7.703], [2.272, 2.344, 8.563], [1.971, 1.234, 7.433], [5.749, 4.013, 6.929], [7.004, 6.656, 6.134], [9.308, 8.711, 11.026], [9.99, 2.231, 23.345], [4.764, 7.958, 19.334], [6.537, 3.952, 19.89], [1.818, 5.926, 19.024], [10.469, 6.727, 18.988], [3.592, 3.98, 23.771], [2.15, 7.479, 22.25], [4.74, 5.728, 23.338], [3.688, 4.053, 17.208], [9.359, 6.352, 14.154], [2.253, 0.458, 20.211], [9.988, 5.73, 23.353], [5.99, 5.729, 21.753], [6.032, 0.478, 23.719], [1.51, 2.232, 19.615], [1.658, 4.688, 17.362], [8.84, 7.482, 23.78], [6.402, 8.866, 17.528], [8.844, 0.487, 23.779], [0.01, 2.052, 18.404], [8.841, 3.979, 23.775], [4.739, 9.226, 23.343], [10.492, 8.504, 19.761], [0.74, 9.224, 21.768], [9.346, 2.121, 16.066], [1.629, 9.106, 16.496], [7.363, 1.287, 14.854], [0.783, 3.982, 23.718], [2.82, 2.268, 18.16], [7.192, 7.36, 20.136], [7.468, 1.994, 17.962], [3.268, 9.227, 21.956], [2.795, 2.942, 15.698], [1.638, 0.642, 15.995], [4.791, 7.457, 17.107], [8.519, 2.232, 21.956], [0.784, 0.48, 23.718], [7.405, 7.481, 22.246], [0.21, 4.275, 14.989], [3.592, 7.478, 23.77], [9.991, 9.23, 23.355], [5.819, 5.826, 19.614], [8.518, 9.233, 21.969], [3.264, 5.729, 21.954], [7.103, 2.865, 16.081], [0.746, 2.23, 21.762], [3.561, 9.769, 17.322], [7.394, 0.581, 20.081], [0.738, 5.733, 21.766], [3.27, 2.228, 21.961], [6.033, 3.985, 23.718], [6.065, 1.975, 19.429], [3.592, 0.477, 23.774], [6.559, 9.189, 19.471], [3.985, 5.606, 16.0], [5.184, 2.569, 17.325], [6.224, 6.136, 17.687], [7.406, 0.482, 22.251], [1.852, 4.126, 20.116], [8.517, 5.732, 21.965], [6.032, 7.475, 23.714], [3.607, 1.136, 16.344], [7.403, 3.982, 22.246], [3.236, 9.375, 19.311], [4.739, 2.229, 23.35], [7.895, 8.464, 14.322], [5.993, 2.235, 21.768], [2.112, 7.702, 20.147], [0.782, 7.481, 23.728], [5.993, 9.225, 21.761], [2.154, 3.978, 22.245], [2.155, 0.478, 22.247], [3.944, 5.269, 18.897], [8.1, 4.528, 15.55], [5.434, 7.545, 15.259], [5.603, 1.824, 13.349], [4.711, 8.847, 13.49], [8.988, 10.175, 16.348], [4.941, 0.196, 19.449], [8.936, 4.126, 12.942], [0.252, 7.732, 16.158], [5.402, 5.536, 14.403], [2.551, 8.516, 14.821], [5.665, 3.488, 14.803], [9.946, 0.544, 13.939], [0.812, 2.83, 16.411], [8.839, 9.298, 18.946], [1.722, 6.238, 15.117], [8.357, 7.869, 16.467], [2.662, 7.382, 17.523], [9.004, 0.743, 18.088], [1.57, 0.46, 13.074]]}, "structure_after_r2SCAN": {"cell_angstrom": [10.5, 10.5, 29.0], "elements": "Si O O O O O O Si O Si O O Si O Si Si O O O O O O O Si O Si Si Si O Si O O Si O Si O O O Si Si O O O O O O Si Si O O O O O O Si Si O O O O O Si Si O O O O Si O Si O Si Hf O O Hf O O Hf Hf Hf O O Hf O O Hf O O O O O O Hf Hf O O Hf O O O O O O O O Hf O O Hf O O Hf Hf O O Hf O O O O O O Hf O Hf O O O Hf O O O Hf Hf Hf Hf O O O O O Hf Hf O O O Sc La O O O O Sc O O O Sc O La La O Sc La", "tags": "11101010101011101001100101010110001111101001011000011100110100110100000121111222111222112121221211121112111222122122121122212111121221212121222211111111111111111111", "positions_angstrom": [[8.861, 0.823, 14.927], [0.27, 8.701, 11.734], [0.978, 9.512, 18.311], [4.388, 4.452, 6.105], [1.989, 6.708, 11.345], [7.135, 4.186, 6.038], [1.39, 2.888, 11.669], [8.097, 5.47, 6.414], [3.46, 4.467, 11.083], [2.338, 1.19, 5.85], [6.442, 1.055, 9.846], [5.652, 2.505, 7.483], [5.687, 7.535, 9.664], [7.039, 6.685, 9.777], [8.151, 3.363, 11.59], [0.326, 8.301, 8.475], [8.31, 9.982, 11.016], [5.387, 7.601, 8.083], [7.51, 8.94, 7.016], [6.012, 0.066, 12.298], [3.832, 6.172, 13.062], [2.685, 3.723, 7.818], [7.8, 0.941, 7.607], [0.319, 2.099, 10.624], [9.202, 10.196, 5.461], [9.169, 4.722, 14.301], [0.176, 9.542, 5.792], [8.022, 7.155, 13.187], [9.549, 5.746, 5.713], [3.001, 2.926, 11.269], [6.729, 6.206, 13.088], [5.148, 8.707, 5.821], [6.307, 1.23, 8.254], [0.181, 9.492, 7.406], [1.726, 8.311, 11.05], [4.38, 0.481, 14.574], [9.537, 8.28, 9.438], [4.491, 6.857, 10.538], [7.347, 5.244, 9.138], [5.132, 10.328, 6.077], [6.811, 2.708, 12.109], [1.743, 5.409, 5.877], [5.978, 4.854, 8.319], [9.294, 2.402, 10.978], [0.517, 6.892, 7.684], [3.248, 2.145, 9.837], [3.464, 6.024, 11.475], [0.481, 6.482, 6.11], [0.49, 7.967, 5.325], [2.345, 2.781, 5.392], [3.814, 0.568, 5.532], [5.94, 8.972, 10.347], [1.62, 8.504, 9.447], [0.702, 0.582, 10.9], [2.765, 4.144, 6.247], [6.256, 7.944, 6.752], [7.794, 4.339, 10.358], [2.829, 9.169, 11.849], [8.501, 5.274, 7.989], [3.71, 2.116, 12.442], [6.557, 0.323, 5.415], [7.849, 10.387, 6.345], [6.719, 10.31, 10.873], [8.568, 7.469, 11.724], [1.267, 0.123, 5.22], [0.769, 2.617, 9.165], [5.297, 0.058, 7.703], [2.272, 2.344, 8.563], [1.971, 1.234, 7.433], [5.749, 4.013, 6.929], [7.004, 6.656, 6.134], [9.293, 8.691, 10.982], [9.867, 2.267, 23.131], [4.657, 7.985, 19.131], [6.463, 3.976, 19.695], [1.715, 5.952, 18.801], [10.363, 6.74, 18.771], [3.47, 4.016, 23.558], [2.027, 7.514, 22.036], [4.618, 5.764, 23.124], [3.611, 4.055, 17.028], [9.224, 6.345, 14.042], [2.131, 0.487, 20.002], [9.866, 5.766, 23.139], [5.867, 5.765, 21.539], [5.909, 0.514, 23.505], [1.415, 2.266, 19.412], [1.586, 4.683, 17.182], [8.718, 7.517, 23.566], [6.286, 8.882, 17.329], [8.721, 0.523, 23.566], [-0.055, 2.064, 18.183], [8.719, 4.015, 23.561], [4.616, 9.262, 23.129], [10.369, 8.505, 19.549], [0.617, 9.259, 21.554], [9.265, 2.139, 15.874], [1.51, 9.116, 16.305], [7.274, 1.308, 14.704], [0.66, 4.018, 23.504], [2.729, 2.284, 17.973], [7.094, 7.393, 19.928], [7.415, 1.985, 17.792], [3.145, 9.263, 21.742], [2.731, 2.948, 15.524], [1.554, 0.657, 15.788], [4.669, 7.443, 16.937], [8.397, 2.267, 21.742], [0.661, 0.516, 23.504], [7.283, 7.516, 22.032], [0.137, 4.311, 14.872], [3.469, 7.514, 23.556], [9.868, 9.266, 23.141], [5.739, 5.846, 19.405], [8.396, 9.268, 21.755], [3.141, 5.765, 21.74], [7.042, 2.875, 15.951], [0.624, 2.265, 21.548], [3.444, 9.775, 17.149], [7.293, 0.597, 19.894], [0.615, 5.769, 21.552], [3.148, 2.263, 21.747], [5.91, 4.021, 23.504], [5.98, 1.996, 19.226], [3.47, 0.512, 23.56], [6.462, 9.219, 19.255], [3.897, 5.62, 15.841], [5.111, 2.571, 17.187], [6.15, 6.154, 17.492], [7.284, 0.517, 22.038], [1.771, 4.157, 19.911], [8.395, 5.767, 21.751], [5.909, 7.511, 23.5], [3.526, 1.133, 16.188], [7.28, 4.018, 22.032], [3.138, 9.405, 19.128], [4.616, 2.264, 23.136], [7.737, 8.454, 14.086], [5.87, 2.271, 21.554], [1.993, 7.728, 19.942], [0.66, 7.517, 23.514], [5.87, 9.26, 21.547], [2.031, 4.014, 22.031], [2.033, 0.513, 22.033], [3.864, 5.326, 18.686], [8.015, 4.551, 15.449], [5.397, 7.505, 15.117], [5.552, 1.823, 13.272], [4.734, 8.842, 13.357], [8.912, 10.184, 16.122], [4.834, 0.23, 19.244], [8.879, 4.056, 12.88], [0.151, 7.744, 15.942], [5.339, 5.517, 14.279], [2.494, 8.528, 14.671], [5.577, 3.493, 14.705], [9.851, 0.585, 13.732], [0.75, 2.841, 16.229], [8.729, 9.313, 18.715], [1.667, 6.254, 14.898], [8.227, 7.876, 16.238], [2.533, 7.395, 17.325], [8.957, 0.739, 17.863], [1.521, 0.409, 12.968]]}, "run_times": ["melt and quench of 2 cells with the learned potential PET-MAD, 64 runs (164 atoms): 2,180 to 5,998 s each on 4 vCPUs (AMD EPYC, Intel Xeon).", "r²SCAN relaxation, 128 runs (164 atoms): 141 to 934 s each on 16 vCPUs (AMD EPYC, Intel Xeon).", "HSE06 single point, 4 runs (164 atoms): 595 to 769 s each on 16 vCPUs (AMD EPYC, Intel Xeon)."]}